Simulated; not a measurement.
{"formula": "Ca4BiSbI2", "space_group": "P2/m", "property": "effective masses", "method": {"name": "r²SCAN+rVV10 without spin–orbit coupling or phonons, as the bare bands' conductivity masses, averaged over each edge's carriers at 300 K", "program": "The DFT code and BoltzTraP2 26.3.1", "known_error": "Without spin–orbit coupling, masses in compounds of Tl, Pb, Bi, Po or At can be far off, and in our tests on two lead chalcogenides were about four times the measured ones or more."}, "notes": ["A carrier's mass is the harmonic mean over directions.", "The distance to the next band is the least at one k-point, among the states within 0.1 eV of the edge.", "Spin–orbit coupling on its heavy atoms can change the masses markedly.", "Coordinates of k are in the reciprocal axes of the conventional cell.", "The remaining notes are on the crystal's structure and ground state.", "Without spin–orbit coupling, the gap in r²SCAN+rVV10 of a compound of Pb, Bi or Po can be far wider than the real one, as it is in PbTe and Bi₂Te₃.", "With spin–orbit coupling a gap in r²SCAN+rVV10 is usually too narrow, so it needn't be nearer the real one than the gap without."], "values": {"electron_mass_mₑ": 0.42, "electron_masses_by_direction_mₑ": {"at 14° from c": 0.4, "along b": 0.41, "at 14° from the normal to the bc plane": 0.45}, "electron_density_of_states_mass_mₑ": 0.97, "effective_density_of_conduction_states_at_300_K_per_cm3": 2.4e+19, "conduction_bottom_at": "zone-boundary point k = (0.5, 0.5, −0.5)", "distance_to_the_next_conduction_band_eV": 0.0, "hole_mass_mₑ": 1.0, "hole_masses_by_direction_mₑ": {"along b": 0.62, "along c": 1.2, "normal to the bc plane": 2.0}, "hole_density_of_states_mass_mₑ": 1.2, "effective_density_of_valence_states_at_300_K_per_cm3": 3.4e+19, "valence_top_at": "Γ", "distance_to_the_next_valence_band_eV": 0.0}, "structure": {"cell": {"a": 7.931, "b": 4.627, "c": 8.016, "beta": 109.69}, "sites": [["Ca", "2m", 0.209, 0, 0.7338], ["Ca", "2n", 0.2103, 0.5, 0.2394], ["Bi", "1a", 0, 0, 0], ["Sb", "1f", 0, 0.5, 0.5], ["I", "1e", 0.5, 0.5, 0], ["I", "1g", 0.5, 0, 0.5]], "relaxed_in": "r²SCAN+rVV10", "starting_structure": "a calculated one from the Alexandria database"}, "ground_state": {"method": "r²SCAN+rVV10", "program": "dft", "energy_above_hull_meV_per_atom": 23, "magnetic_order": "none"}, "notes_on_the_results": {"notes": ["The conduction band comes within 0.02 eV of its bottom at Γ too."]}, "run_times": {"this_property": ["r²SCAN+rVV10 single point with band energies, 6 runs (8 atoms, 32 k-points): from 9 s (bands at 63 k-points) to 14 s (bands at 261 k-points) on 16 vCPUs (Intel Xeon), summing to 67 s.", "BoltzTraP2, band interpolation and Boltzmann transport (8 atoms, 4 bands, 652 irreducible k-points): 24 s on 4 vCPUs (Intel Xeon).", "Together these used 19 vCPU-minutes."]}}